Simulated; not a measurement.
{"formula": "Ti5Ir4In", "space_group": "P4/mmm", "property": "electric field gradients and quadrupole couplings", "method": {"name": "r²SCAN", "program": "dft", "known_error": "These runs use the DFT code's usual PAW data, as the ground state did."}, "notes": ["The gradients are for atoms at rest. Vzz is the tensor's principal value of largest size. A coupling is the size of eQVzz/h, for the isotope's tabulated quadrupole moment Q (Stone, IAEA, INDC(NDS)-0833, 2021). A site's number counts its element's sites in the structure's order.", "Spin–orbit coupling is left out, which can move the gradients at and beside Ir and In. In our tests it moved some heavy elements' by next to nothing, and Bi's in Bi₂Se₃ by over half.", "The remaining notes are on the crystal's structure and ground state.", "r²SCAN can give a metal moments that are too large, or that the real one lacks, and can choose the wrong order."], "caution": "Some of these results are doubtful; see the notes after them.", "structure": {"cell": {"a": 2.934, "c": 18.354}, "sites": [["Ti", "1a", 0, 0, 0], ["Ti", "2g", 0, 0, 0.1892], ["Ti", "2g", 0, 0, 0.3764], ["Ir", "2h", 0.5, 0.5, 0.1002], ["Ir", "2h", 0.5, 0.5, 0.2797], ["In", "1d", 0.5, 0.5, 0.5]], "relaxed_in": "r²SCAN", "starting_structure": "a calculated one from the Alexandria database"}, "values": {"sites": {"Ti1": {"Vzz_1e21_V_per_m2": -1.22, "asymmetry": 0.0, "isotope": "49Ti", "quadrupole_coupling_size_MHz": 7.31, "highest_NQR_line_MHz": 1.57}, "Ti2": {"Vzz_1e21_V_per_m2": 0.96, "asymmetry": 0.0, "isotope": "49Ti", "quadrupole_coupling_size_MHz": 5.73, "highest_NQR_line_MHz": 1.23}, "Ti3": {"Vzz_1e21_V_per_m2": 1.3, "asymmetry": 0.0, "isotope": "49Ti", "quadrupole_coupling_size_MHz": 7.74, "highest_NQR_line_MHz": 1.66}, "Ir1": {"Vzz_1e21_V_per_m2": 4.59, "asymmetry": 0.0, "Vzz_axis": "along c", "isotope": "191Ir", "quadrupole_coupling_size_MHz": 90.5, "highest_NQR_line_MHz": 45.3}, "Ir2": {"Vzz_1e21_V_per_m2": -0.61, "asymmetry": 0.0, "Vzz_axis": "along c", "isotope": "191Ir", "quadrupole_coupling_size_MHz": 12.1, "highest_NQR_line_MHz": 6.04}, "In": {"Vzz_1e21_V_per_m2": -12.2, "asymmetry": 0.0, "isotope": "115In", "quadrupole_coupling_size_MHz": 228, "highest_NQR_line_MHz": 38.0}}}, "ground_state": {"method": "r²SCAN", "program": "dft", "energy_above_hull_meV_per_atom": 22, "magnetic_order": "ferrimagnetic", "kind_of_order_is_decided_in_this_method": false}, "notes_on_the_results": {"notes": ["At Ir2, a coarser mesh of k-points changes the gradient by 23%.", "By Löwdin's projections in the DFT code, Ir1's d orbitals hold 8.00 electrons, and dxy + dx²−y² − (dxz + dyz)/2 − dz² is −0.11, with z along the axis of Vzz; Ir2's d orbitals hold 7.97 electrons, and dxy + dx²−y² − (dxz + dyz)/2 − dz² is −0.05, with z along the axis of Vzz. These counts move charge from anions to cations, so they compare only between sites with like neighbours, and to about 0.03 electron. A positive imbalance makes Vzz more positive, but uneven p orbitals, which aren't counted, often outweigh it.", "The gradient at Ir1 and Ir2 is less sure than the known error says.", "At Ti1, Ti2, Ti3 and In, a coarser mesh of k-points may change the gradient by up to a quarter, or by 0.04 × 10²¹ V/m² where it is small.", "The gradients are those of the magnetic state, whose order, uneven filling of the orbitals or slight distortion can give a site a gradient or an asymmetry that the structure's symmetry forbids. Where it makes a site's atoms differ, the largest is given. Vzz runs from +4.41 to +4.59 at Ir1 and from −0.61 to −0.53 at Ir2. An NQR line leaves out the hyperfine field of that order, which would split it."]}, "run_times": {"this_property": ["r²SCAN single point with electric field gradients (10 atoms, 2,352 k-points, spin-polarised): 4.0 min on 16 vCPUs (Intel Xeon).", "r²SCAN single point with electric field gradients on a coarser k-mesh as a check (10 atoms, 1,350 k-points, spin-polarised): 9.4 min on 4 vCPUs (Intel Xeon).", "r²SCAN single point (10 atoms, 576 k-points, spin-polarised): 67 s on 16 vCPUs (AMD EPYC).", "Together these used 2.0 vCPU-hours."]}}